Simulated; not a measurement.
{"formula": "Li2Nb4O11", "space_group": "C2/m", "property": "Seebeck coefficient against doping and temperature", "of": {"carriers": "electrons"}, "method": {"name": "Boltzmann equation at a constant relaxation time, on r²SCAN's bands with spin–orbit coupling and without rVV10", "program": "The DFT code and BoltzTraP2 26.3.1", "known_error": "In our only tests with gaps over 1 eV in r²SCAN, on three oxides and TiCoSb, whose gaps reach 2.2 eV, it fell short of all 14 measured coefficients, typically by a third."}, "notes": ["BoltzTraP2 interpolated the bands from 175 k-points that symmetry leaves distinct, and misses further points near the edges by about 1 meV.", "Each mass is that of one parabolic band with as many electrons and the same conductivity or Seebeck coefficient.", "While one sign of carrier conducts, the coefficient depends on how the relaxation time changes with energy, and not on its length. The second set of values has scattering in proportion to the density of states, which in doped crystals missed measurements by more, nearly always falling short, and sometimes had the wrong sign.", "The highest power factor is sought among the dopings of 10¹⁷ to 10²¹ per cm³ that give the coefficient the carriers' own sign, and leave the Fermi level within 0.5 eV of the gap.", "Doping only moves the Fermi level in the static crystal's bands, which is crude at 10²¹ per cm³. Phonon drag and polarons are left out, and whether the crystal can be so doped or so heated isn't calculated.", "The remaining notes are on the crystal's structure and ground state.", "In a wide-gap oxide of Ti, V, Nb, Ta, Mo or W, the gap in r²SCAN+rVV10 is typically 0 to 15% below the measured edge of absorption, by our tests."], "caution": "Some of these results are doubtful; see the notes after them.", "values": {"net_doping_per_cm3": [1e+18, 1e+19, 1e+20, 1e+21], "seebeck_coefficient_microvolt_per_K": {"300 K": [-608, -410, -212, -46], "600 K": [-668, -470, -271, -81], "900 K": [-699, -500, -302, -104]}, "seebeck_coefficient_with_scattering_by_density_of_states_microvolt_per_K": {"300 K": [-592, -394, -198, -41], "600 K": [-658, -460, -263, -93], "900 K": [-701, -502, -305, -122]}, "seebeck_coefficient_by_axis_microvolt_per_K": {"best conducting": {"300 K": [-612, -414, -217, -55], "600 K": [-677, -479, -281, -92], "900 K": [-709, -511, -313, -114]}, "second": {"300 K": [-597, -399, -200, 1], "600 K": [-636, -438, -237, -16], "900 K": [-653, -454, -254, -31]}, "third": {"300 K": [-548, -351, -164, -56], "600 K": [-643, -445, -252, -65], "900 K": [-678, -480, -283, -79]}}, "conductivity_over_relaxation_time_1e18_per_ohm_m_s": {"300 K": [0.018, 0.18, 1.8, 15], "600 K": [0.016, 0.16, 1.6, 14], "900 K": [0.015, 0.15, 1.5, 13]}, "conductivity_over_relaxation_time_by_axis_1e18_per_ohm_m_s": {"best conducting": {"300 K": [0.04, 0.4, 4.0, 37], "600 K": [0.038, 0.38, 3.8, 35], "900 K": [0.037, 0.36, 3.6, 34]}, "second": {"300 K": [0.014, 0.14, 1.4, 7.7], "600 K": [0.011, 0.11, 1.1, 5.9], "900 K": [0.0084, 0.084, 0.8, 4.7]}, "third": {"300 K": [7.6e-05, 0.00074, 0.0061, 0.044], "600 K": [5e-05, 0.00049, 0.0046, 0.036], "900 K": [4.1e-05, 0.00041, 0.0039, 0.031]}}, "fermi_level_above_the_conduction_band_bottom_eV": {"300 K": [-0.13, -0.07, 0.0, 0.14], "600 K": [-0.3, -0.18, -0.05, 0.14], "900 K": [-0.48, -0.31, -0.12, 0.13]}, "conductivity_mass_in_electron_masses": {"300 K": [1.5, 1.5, 1.6, 1.9], "600 K": [1.7, 1.7, 1.7, 2.0], "900 K": [1.9, 1.9, 1.9, 2.2]}, "seebeck_mass_in_electron_masses": {"300 K": [2.4, 2.4, 2.3, 1.5], "600 K": [1.9, 1.9, 1.9, 1.4], "900 K": [1.6, 1.6, 1.6, 1.3]}, "highest_power_factor_over_relaxation_time_1e10_W_per_m_K2_s": {"300 K": 8.5, "600 K": 15, "900 K": 19}, "doping_at_that_power_factor_per_cm3": {"300 K": 2e+20, "600 K": 3e+20, "900 K": 4e+20}, "seebeck_coefficient_at_that_power_factor_microvolt_per_K": {"300 K": -171, "600 K": -177, "900 K": -183}, "gap_of_these_bands_eV": 3.15}, "structure": {"cell": {"a": 15.499, "b": 3.735, "c": 9.365, "beta": 124.78}, "sites": [["Li", "4i", 0.0991, 0, 0.7317], ["Nb", "4i", 0.1509, 0, 0.1342], ["Nb", "4i", 0.3667, 0, 0.57], ["O", "2a", 0, 0, 0], ["O", "4i", 0.1688, 0, 0.4166], ["O", "4i", 0.1685, 0, 0.9676], ["O", "4i", 0.3127, 0, 0.3338], ["O", "4i", 0.348, 0, 0.788], ["O", "4i", 0.4966, 0, 0.3301]], "relaxed_in": "r²SCAN+rVV10", "starting_structure": "a calculated one from the Materials Project"}, "ground_state": {"method": "r²SCAN+rVV10", "program": "dft", "energy_above_hull_meV_per_atom": 111, "magnetic_order": "none"}, "notes_on_the_results": {"notes": ["The bands have a gap of 3.15 eV, against a gap of 3.15 eV without spin–orbit coupling.", "Within 0.3 eV of their bottom, the conduction bands have minima at the zone-boundary point k = (0, 0, 0.5) (one valley). Here k is in the reciprocal axes of the conventional cell. Valleys with a barrier of under 15 meV between them count as one.", "The values without an axis are for grains of all orientations side by side. In so low a symmetry the axes are the conductivity's principal ones, which are found anew at each doping and temperature. It can conduct under 5% as well along the third as it does at best, so the coefficient there is of little use.", "The remaining notes are on the crystal's structure and ground state.", "Another structure of this formula, one from the Materials Project in space group C2/c, lies 56 meV per atom below the crystal."]}, "run_times": {"this_property": ["r²SCAN single point (17 atoms, 40 k-points): 8 s on 4 vCPUs (AMD EPYC).", "r²SCAN single point (17 atoms, 160 k-points): 11 s on 16 vCPUs (AMD EPYC).", "r²SCAN single point with band energies (17 atoms, 40 k-points, bands at 105 k-points): 10 s on 16 vCPUs (AMD EPYC).", "r²SCAN single point with band energies (17 atoms, 40 k-points, bands at 31 k-points): 13 s on 4 vCPUs (AMD EPYC).", "r²SCAN+SOC single point with band energies, 2 runs (17 atoms, 40 k-points): 18 s (bands at 50 k-points) and 44 s (bands at 161 k-points) on 16 vCPUs (Intel Xeon).", "BoltzTraP2, band interpolation and Boltzmann transport (17 atoms, 12 bands, 175 irreducible k-points): 4 s on 4 vCPUs (AMD EPYC).", "BoltzTraP2, band interpolation and search for valleys (17 atoms, 12 bands, 175 irreducible k-points): 3 s on 4 vCPUs (AMD EPYC).", "Together these used 24 vCPU-minutes."]}}